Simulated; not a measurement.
{"formula": "NbNiTe5", "space_group": "Cmcm", "property": "surface energy and work function", "of": {"face": "(0 4 1)", "terminations": ["half a plane of Te, with Te at 0.29 Å, NiTe (out of NiTe2) at 1.43 Å, Nb at 2.09 Å, Te at 2.21 Å, Te at 2.54 Å, half a plane of Te at 2.90 Å and Ni at 3.05 Å beneath it as cut", "half a plane of Te, with Te (out of NiTe2) at 1.44 Å, Nb at 2.09 Å, Te at 2.21 Å, half a plane of Te at 2.90 Å and Ni at 3.05 Å beneath it as cut"]}, "method": {"name": "r²SCAN+rVV10 on a slab", "program": "dft", "known_error": "In our r²SCAN tests, work functions were 0.2 eV too low on average and up to 0.7 (37 faces of 16 crystals), and five elements' mean surface energies within 21% of measurement; compounds' are untested."}, "notes": ["The slab has no spin, so any moment that Ni would take up at the face is left out.", "The surface stress is rough: in our test on one face of a metal, it went from 0.8 to 1.9 N/m with the mesh and the thickness.", "Layers, chains or molecules can stay where the learned potential left them, with forces under the limit, so the outer atoms' moves are unsure.", "The cut isn't flat, but goes round some atoms.", "The slab's two sides differ, so its energy and stress are their means, and any pair of numbers is in the order of the terminations.", "The slab is bare and stoichiometric. A learned potential (PET-OMat) chose its cut and starting positions, from which r²SCAN+rVV10 relaxed it, with its middle held. A reconstruction may have been missed, and no other thickness was tried.", "The values leave out spin–orbit coupling."], "structure": {"cell": {"a": 3.683, "b": 13.386, "c": 15.109}, "sites": [["Ni", "4a", 0, 0, 0], ["Nb", "4c", 0, 0.4891, 0.25], ["Te", "4c", 0, 0.8293, 0.25], ["Te", "8f", 0, 0.1006, 0.1441], ["Te", "8f", 0, 0.3957, 0.0743]], "relaxed_in": "r²SCAN+rVV10", "starting_structure": "a calculated one from the Materials Project", "slab": {"atoms": 56, "thickness_A": 13.1, "surface_cell": {"a": 3.68, "b": 31.01, "gamma": 86.6}}}, "values": {"mean_surface_energy_J_per_m2": 0.32, "work_function_eV": [5.0, 4.99], "mean_tensile_surface_stress_averaged_over_directions_N_per_m": 0.2, "outer_atoms_move_out_from_slab_middle_A": [{"Te": -0.04}, {"Te": -0.09}]}, "ground_state": {"method": "r²SCAN+rVV10", "program": "dft", "energy_above_hull_meV_per_atom": 0, "magnetic_order": "none"}, "notes_on_the_results": {"notes": ["The cut breaks 0.9 Nb–Te (2.93 Å) and 0.9 Ni–Te (2.56 Å) bonds per nm², besides 1.8 Te–Te (3.35 Å) contacts, for the two new faces together.", "Another cut of this face gives 0.33 J/m², as the mean of its two sides."]}, "run_times": {"this_property": ["The learned potential PET-OMat, first guess at the structure, which DFT may not use (14 atoms): 12 s on 4 vCPUs (AMD EPYC).", "The learned potential PET-OMat, screening and relaxations of candidate slabs, 3 runs (at most 112 atoms): from 2.4 min (1 face) to 9.2 min (14 faces) on 16 vCPUs (AMD EPYC), summing to 16 min.", "r²SCAN+rVV10 relaxation in a fixed cell, 4 runs (cell with vacuum): from 30 s (28 atoms, 30 k-points, 4 steps) to 5.1 min (56 atoms, 20 k-points, 8 steps) on 16 vCPUs (AMD EPYC), summing to 10 min.", "r²SCAN+rVV10 single point, 4 runs (cell with vacuum): from 36 s (28 atoms, 60 k-points) to 3.1 min (56 atoms, 30 k-points) on 16 vCPUs (AMD EPYC), summing to 7.5 min.", "r²SCAN+rVV10 single point, 3 runs (14 atoms): from 2.0 min (600 k-points) to 6.8 min (660 k-points) on 4 vCPUs, summing to 12 min.", "r²SCAN+rVV10 single point (56 atoms, 30 k-points, cell with vacuum): 3.4 min on 16 vCPUs (Intel Xeon).", "r²SCAN+rVV10 relaxation in a fixed cell (56 atoms, 20 k-points, cell with vacuum, 8 steps): 8.6 min on 16 vCPUs (Intel Xeon).", "Together these used 13 vCPU-hours.", "These runs were for 5 cuts of its faces together."]}}